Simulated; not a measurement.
{"formula": "Cs3Sb2I9", "space_group": "P-3m1", "property": "orbital make-up of the electronic states", "method": {"name": "r²SCAN+rVV10, with Löwdin's projections of the states", "program": "our DFT code", "known_error": "In our tests on 61 crystals, our DFT code and VASP agreed within 0.05 eV on a centre and 1 point on a share nine times in ten, but another choice of orbitals often changes a share by 10 to 60% of itself, and typically moves a centre by 0.1 eV, or by 0.3 for an early metal's d and 0.7 for a metal's p."}, "notes": ["Our DFT code projects the states on free atoms' orbitals, made orthogonal by Löwdin's method, and our own script averages over energy, so counts and shares are approximate.", "A shell's centre is the mean energy of the middle 80% of its filled states, over all its element's atoms, and its marks are the means around their 10% and 90% points. Its count includes its share of the bonds, so a formally empty shell has one too.", "Energies are from the valence-band top, and states are counted down to −17 eV. A shell may have gaps between its marks, so its centre is a mean and needn't be a level. Weight in a distant band can pull a mark far out, and the centre too.", "The shares of the highest filled and the lowest empty state are means over any states that are degenerate with them. Those within 0.3 eV can differ, since a flatter band nearby can outweigh that state.", "The rest of the states lies in shells that aren't named, such as most elements' outer s, or in no orbital, as between the atoms. Most metals' empty p shells aren't projected on, so their neighbours' counts and shares take in part of that weight.", "The empty d shell of Cs isn't projected on, so the other atoms' shares take in part of that weight.", "These states are calculated without spin–orbit coupling, which would split Cs 5p, I 5p and Sb 5p.", "The remaining notes are on the crystal's structure and ground state.", "The gap of a halide in r²SCAN+rVV10 is typically 25 to 35% too narrow, by our tests.", "With spin–orbit coupling a gap in r²SCAN+rVV10 is usually too narrow, so it needn't be nearer the real one than the gap without."], "values": {"filled_shells": {"Cs 5p": {"electrons_per_atom": 6.0, "centre_eV": -7.98, "lower_mark_eV": -8.0, "upper_mark_eV": -7.9}, "Sb 5s": {"electrons_per_atom": 1.9, "centre_eV": -8.41, "lower_mark_eV": -12.9, "upper_mark_eV": -0.9}, "Sb 5p": {"electrons_per_atom": 2.5, "centre_eV": null, "lower_mark_eV": null, "upper_mark_eV": -2.3}, "I 5p": {"electrons_per_atom": 5.4, "centre_eV": -1.76, "lower_mark_eV": -3.6, "upper_mark_eV": -0.8}}, "shares_within_0.3_eV_of_the_valence_band_top_percent": {"I 5p": 77, "Sb 5s": 19, "Sb 5p": 3, "the rest": 2}, "shares_within_0.3_eV_of_the_conduction_band_bottom_percent": {"Sb 5p": 60, "I 5p": 28, "Sb 5s": 1, "the rest": 11}, "shares_of_the_highest_filled_state_percent": {"I 5p": 78, "Sb 5s": 21, "the rest": 1}, "shares_of_the_lowest_empty_state_percent": {"Sb 5p": 60, "I 5p": 25, "Sb 5s": 3, "the rest": 12}}, "structure": {"cell": {"a": 8.39, "c": 10.364}, "sites": [["Cs", "1a", 0, 0, 0], ["Cs", "2d", "1/3", "2/3", 0.3294], ["Sb", "2d", "1/3", "2/3", 0.8105], ["I", "3e", 0.5, 0, 0], ["I", "6i", 0.1656, 0.8344, 0.6614]], "relaxed_in": "r²SCAN+rVV10", "starting_structure": "a measured one from the Crystallography Open Database"}, "ground_state": {"method": "r²SCAN+rVV10", "program": "our DFT code", "energy_above_hull_meV_per_atom": 0, "magnetic_order": "none"}, "notes_on_the_results": {"notes": ["Part of Sb 5p lies far down, among the s bands, which pull its lower mark down to −10.8 eV, and can pull its centre too, which comes out at −4.23 eV, so neither is given as a value.", "The highest energy at which Cs 5p holds most of the states is −7.91 eV, and the next band begins 3.50 eV above that."]}, "run_times": {"this_property": ["Our DFT code, r²SCAN+rVV10 single point with density of states (14 atoms, 48 k-points, 384-point k-mesh for the density of states): 30 s on 16 vCPUs (AMD EPYC)."]}}